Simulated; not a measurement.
{"formula": "Ba3Pb(SO4)4", "space_group": "Pm", "property": "effective masses", "method": {"name": "r²SCAN without spin–orbit coupling or phonons, as the bare bands' conductivity masses, averaged over each edge's carriers at 300 K", "program": "The DFT code and BoltzTraP2 26.3.1"}, "notes": ["A carrier's mass is the harmonic mean over directions.", "The distance to the next band is the least at one k-point, among the states within 0.1 eV of the edge.", "A density-of-states mass gives the effective density of states at 300 K, and can lie under the conductivity mass where a band isn't parabolic.", "Spin–orbit coupling on its heavy atoms can change the masses markedly.", "Values are capped at 50 mₑ. A heavier mass is only rough, and the interpolation's noise can make it far too light.", "Coordinates of k are in the reciprocal axes of the conventional cell.", "The remaining notes are on the crystal's structure and ground state.", "The gap in r²SCAN is typically 20 to 30% too narrow, by our tests.", "With spin–orbit coupling a gap in r²SCAN is usually too narrow, so it needn't be nearer the real one than the gap without."], "caution": "Some of these results are doubtful; see the notes after them.", "values": {"electron_mass_mₑ": 3.1, "electron_masses_by_direction_mₑ": {"along b": 1.1, "along c": 17, "along a": "over 50"}, "electron_density_of_states_mass_mₑ": 6.1, "effective_density_of_conduction_states_at_300_K_per_cm3": 3.8e+20, "conduction_bottom_at": "zone-boundary point k = (0.5, 0.5, 0)", "distance_to_the_next_conduction_band_eV": 0.39, "hole_mass_mₑ": 19, "hole_masses_by_direction_mₑ": {"along b": 13, "at 17° from the normal to the bc plane": 17, "at 17° from c": 35}, "hole_density_of_states_mass_mₑ": 14, "effective_density_of_valence_states_at_300_K_per_cm3": 1.3e+21, "valence_top_at": "zone-boundary point k = (0, 0.5, 0)", "distance_to_the_next_valence_band_eV": 0.01}, "structure": {"cell": {"a": 7.12, "b": 5.447, "c": 8.781, "beta": 90.29}, "sites": [["Ba", "1a", 0, 0, 0], ["Ba", "1a", 0.1798, 0, 0.4975], ["Ba", "1b", 0.4993, 0.5, 0.8649], ["Pb", "1b", 0.6783, 0.5, 0.3672], ["S", "1a", 0.5274, 0, 0.1206], ["S", "1a", 0.6541, 0, 0.6073], ["S", "1b", 0.0288, 0.5, 0.744], ["S", "1b", 0.1503, 0.5, 0.2449], ["O", "1a", 0.4, 0, 0.9864], ["O", "1a", 0.4244, 0, 0.2638], ["O", "1a", 0.7437, 0, 0.7582], ["O", "1a", 0.7905, 0, 0.4813], ["O", "1b", 0.2313, 0.5, 0.0912], ["O", "1b", 0.2968, 0.5, 0.3656], ["O", "1b", 0.8879, 0.5, 0.8672], ["O", "1b", 0.9429, 0.5, 0.5916], ["O", "2c", 0.0285, 0.2799, 0.264], ["O", "2c", 0.1511, 0.2794, 0.762], ["O", "2c", 0.5321, 0.2224, 0.5917], ["O", "2c", 0.6504, 0.2221, 0.1115]], "relaxed_in": "r²SCAN", "starting_structure": "a calculated one from the Materials Project"}, "ground_state": {"method": "r²SCAN", "program": "dft", "energy_above_hull_meV_per_atom": 3, "magnetic_order": "none"}, "notes_on_the_results": {"notes": ["The conduction band comes within 0.02 eV of its bottom at the zone-boundary point k = (0, 0.5, 0) too.", "Electrons, whose edge lies at the zone-boundary point k = (0.5, 0.5, 0): 1.13 mₑ along b, 16.8 along c and 55 along a, with a harmonic mean of 3.12. Their band comes within 0.02 eV of that edge at the zone-boundary point k = (0, 0.5, 0), where the gap counts as direct. Their density-of-states mass, with all bands and valleys, is 6.13 mₑ. At the edge's own wavevector, the next band lies 0.54 eV higher. Among the states within 0.1 eV of the edge, that vertical distance falls to about 0.39 eV."], "on_the_method": {"known_error": "We have no test on bands as narrow as its electrons' and holes', whose masses depend strongly on the functional, and whose real carriers often hop as small polarons."}}, "run_times": {"this_property": ["r²SCAN single point with band energies, 5 runs (24 atoms, 32 k-points): from 10 s (bands at 50 k-points) to 44 s (bands at 320 k-points) on 16 vCPUs (AMD EPYC), summing to 2.3 min.", "BoltzTraP2, band interpolation and Boltzmann transport (24 atoms, 12 bands, 557 irreducible k-points): 9 s on 4 vCPUs (AMD EPYC).", "Together these used 38 vCPU-minutes."]}}